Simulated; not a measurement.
{"formula": "LaCo2Zn", "space_group": "Pmma", "property": "relaxed structure and formation energy", "method": {"name": "r²SCAN", "program": "dft", "known_error": "On magnetic metals in our tests, it missed measured formation enthalpies by 0.08 eV per atom and volumes by 2% on average. Its competing phases and elements may have used one too. Put on one zero, their energies agreed within 0.13 meV per atom in nine of ten, but about one magnetic run in fifty ended in another state."}, "notes": ["A learned potential took the relaxation's first steps, and DFT finished it. No distortion of lower symmetry was looked for, except any that an order of spins or orbitals brings, so the crystal may be unstable against one.", "The hull is built from a list of measured and predicted phases of these elements, in the same method. Most of those were relaxed by a learned potential and then loosely by DFT, which in a few left the potential's cell as it was.", "In our tests the cohesive energies of 22 transition metals missed by 0.4 eV per atom on average, and a compound carries its elements' errors in proportion.", "The states at the Fermi level are averaged over about 0.1 eV.", "A label such as Co1 counts that element's sites, in the structure's order.", "The formation energy is relative to double hcp La, ferromagnetic fcc Co (lower in r²SCAN than its usual form) and hcp Zn.", "r²SCAN puts the magnetic metals Cr, Fe and Co too low in energy beside many of their compounds, so one that has been made can seem unstable, most of all where that element is among its competing phases. In our tests, the formation energies of CoSb, Co₂P, Zr₂Co, HfCo₂, FeGe, FeSi and Cr₃Si lay about 0.1 to 0.2 eV per atom above measured ones, but those of Pt's alloys with Cr or Fe (CrPt₃, FePt, FePt₃ and Fe₃Pt) lay about as far below.", "r²SCAN can give a metal moments that are too large, or that the real one lacks, and can choose the wrong order."], "caution": "Some of these results are doubtful; see the notes after them.", "structure": {"cell": {"a": 5.017, "b": 3.978, "c": 7.219}, "sites": [["La", "2e", 0.25, 0, 0.3231], ["Co", "2b", 0, 0.5, 0], ["Co", "2e", 0.25, 0, 0.9276], ["Zn", "2f", 0.25, 0.5, 0.6911]], "relaxed_in": "r²SCAN", "before_relaxation": {"source": "a calculated one from the Alexandria database", "space_group": "Pmma", "cell": {"a": 5.024, "b": 4.023, "c": 7.11}, "sites": [["La", "2e", 0.25, 0, 0.3094], ["Co", "2b", 0, 0.5, 0], ["Co", "2e", 0.25, 0, 0.9278], ["Zn", "2f", 0.25, 0.5, 0.6874]]}}, "values": {"formation_energy_eV_per_atom": -0.177, "energy_above_hull_meV_per_atom": 0, "cohesive_energy_eV_per_atom": 3.89, "band_gap_eV": 0.0, "states_at_fermi_level_per_eV_per_atom": 0.44, "unenhanced_sommerfeld_coefficient_mJ_per_K2_per_mol_of_atoms": 1.05, "density_g_per_cm3": 7.43, "volume_Å3_per_atom": 18.01, "magnetic_order": "ferromagnetic", "kind_of_order_is_decided_in_this_method": false, "net_moment_μB_per_formula_unit": 3.05, "dimensions_of_bonding": 3, "is_polar": false, "nearest_neighbours_Å": {"Co–Co": 2.41, "Co–Zn": 2.56, "La–Co": 2.86}, "neighbours": {"La": "7 Co (1 at 2.86, 2 at 3.09 and 4 at 3.31 Å), 6 Zn (4 at 3.20 and 2 at 3.32 Å) and 4 La (2 at 3.58 and 2 at 3.98 Å)", "Co1": "6 Co (4 at 2.41 and 2 at 2.51 Å), 2 Zn at 2.56 Å and 4 La at 3.31 Å [icosahedron]", "Co2": "6 Co (4 at 2.41 and 2 at 2.72 Å), 2 Zn at 2.62 Å and 3 La (1 at 2.86 and 2 at 3.09 Å)", "Zn": "4 Co (2 at 2.56 and 2 at 2.62 Å) and 6 La (4 at 3.20 and 2 at 3.32 Å)"}, "shortest_distances_of_other_pairs_Å": {"Zn–Zn": 3.73}, "lowest_mixture_of_other_formulas": [{"formula": "LaCo3", "space_group": "R-3m", "share_of_atoms": 0.45, "formation_energy_eV_per_atom": -0.036, "structure_is_from": "Alexandria"}, {"formula": "LaZn2", "space_group": "Imma", "share_of_atoms": 0.375, "formation_energy_eV_per_atom": -0.4, "structure_is_from": "the Materials Project"}, {"formula": "LaCo13", "space_group": "Fm-3c", "share_of_atoms": 0.175, "formation_energy_eV_per_atom": -0.012, "structure_is_from": "the Materials Project"}], "energy_above_that_mixture_meV_per_atom": -8}, "notes_on_the_results": {"notes": ["Learned potentials relaxed some other structures of this formula and put them higher, and DFT didn't calculate them. The nearest is in space group P6_3/mmc, and is estimated to lie about 125 meV per atom higher.", "The relaxed crystal is itself among the listed phases, one from Alexandria.", "The magnetic order is undecided, since the lowest states are too close to rank with confidence."]}, "run_times": {"relaxation_and_ground_state": ["The learned potential PET-OMat, first guess at the structure, which DFT may not use (8 atoms): 11 s on 4 vCPUs (AMD EPYC).", "r²SCAN single point, 6 runs (8 atoms): from 12 s (72 k-points, spin-polarised) to 36 s (384 k-points, spin-polarised, light settings) on 4 vCPUs (AMD EPYC), summing to 2.6 min.", "r²SCAN single point, 18 runs (spin-polarised): from 17 s (16 atoms, 160 k-points, light settings) to 61 s (32 atoms, 96 k-points, light settings) on 16 vCPUs (AMD EPYC), summing to 8.2 min.", "r²SCAN relaxation, 4 runs (spin-polarised): from 23 s (8 atoms, 280 k-points, 7 steps) to 53 s (16 atoms, 144 k-points, 7 steps) on 16 vCPUs (AMD EPYC), summing to 2.2 min.", "r²SCAN single point, 2 runs (8 atoms, 320 k-points, spin-polarised, light settings): 7.5 to 10 min each on 4 vCPUs (AMD EPYC).", "r²SCAN single point, 2 runs (spin-polarised, light settings): 2.8 min (16 atoms, 160 k-points) and 3.6 min (8 atoms, 320 k-points) on 16 vCPUs (AMD EPYC).", "r²SCAN single point with band energies (8 atoms, 660 k-points, bands at 264 k-points, spin-polarised): 25 s on 16 vCPUs (AMD EPYC).", "Together these used 5.9 vCPU-hours."]}}